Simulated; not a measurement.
{"film": "amorphous In–Si–Zn oxide (In:Si:Zn = 3:1:2)", "defect": "an oxygen vacancy", "series": "Oxygen vacancies in amorphous In–Si–Zn oxide (In:Si:Zn = 3:1:2), from site to site", "method": "Plane-wave PAW DFT in our DFT code, at the one k-point (¼, ¼, ¼) and at the film's own fixed lattice. r²SCAN found the structures, with the middle of a smooth cutoff at 330 eV in the searches and then at 540 eV. HSE06, DD-PBE0 and HISS are single points at those structures, at 510 eV. DD-PBE0 has 1/ε∞ = 0.282 of exact exchange, by the film's calculated ε∞, and HISS is a double range-separated hybrid. An even number of electrons was relaxed without spin, and then tested for a lower magnetic state in r²SCAN, but in the hybrids only at saddles with a narrow gap. \"HSE06, relaxed\" is no single point, but has each structure converged again in HSE06. At each charge DFT relaxed starting structures about the site, and for a full shell that stayed there a learned potential proposed more. The lowest form at the site was taken, which needn't be the lowest in the cell. Where hops were searched, it then settled, step by step, into any lower minimum that it reaches with its electrons kept, either over less than 0.2 eV or, if that minimum is no hop away, by a way no higher than its lowest hop. Values are for the settled form unless they say otherwise. A vacancy lies at that O site of the perfect film which is left over when all O are matched to those by the least movement, so it can move while trapped electrons stay on some of the same metals. An ionised one often settles at another site, and its main level then includes that move. Annealing, which wasn't done, would let an ionised one find lower sites and the glass close up further about it, and so raise its levels. Where no other start held two electrons, some moved metals or an O by 1 to 3 Å to make room for them, and how fast such a form arises is unknown. A formation energy has the Fermi level at the conduction edge, counts O from ½O₂ and H from ½H₂ at rest, and has Kumagai and Oba's correction for a charge's images. A level (q/q′) is the Fermi level at which those charges tie. Levels are counted from the same method's conduction edge in the perfect cell, with its atoms at rest, so a negative one is in the gap and a positive one in the band. That edge is at Γ, from a 2×2×2 mesh. Electrons that spread over more than a quarter of the atoms are the band's, and give no value. Atoms' shares and charges, lengths and harmonic wavenumbers are r²SCAN's. A free energy adds the ideal gas and three modes for each atom that comes or goes, and no other change in the film's vibrations or edges. To see whether the glass itself had relaxed, each full shell's form was undone, with any missing O put back in the best of up to 25 holes. A form one hop away wasn't, and may include such a gain. It's the end of one of the lowest few hops, and others may end lower. A metal counts as bonded to O and to H within 2.65 and 2.45 Å for In, 2.15 and 1.95 Å for Si and 2.5 and 2.25 Å for Zn. A bond to O is broken or made if it passes that by 0.15 Å on both sides. Coordinates are in Å from the O, the vacant site, the H or the middle of two H.", "film's_making": "The film is modelled by 6 cubic and periodic cells of 145 atoms, with no surface and no hydrogen of their own. They're fully oxidised (In at +3, Si at +4, Zn at +2), so no cation dopes them, and they have no carriers. A learned potential cooled each from a melt, at 30 K/ps from 1,900 to 700 K, at no pressure. Its cations began mixed at random, and cells so small can't show whether they would separate. r²SCAN relaxed the cells to zero pressure, though a cube keeps a shear stress, mostly of 1 to 2 GPa, and aged them: it put a vacancy (neutral, and +2) or a proton at each O, or a hydride beside each metal atom, relaxed, undid that and relaxed again, and kept forms that were over 0.04 eV lower with no O–O or metal–metal bond. A wider search can still find lower ones. A sputtered or ALD film isn't made so, and its structure may differ.", "known_errors": "A random sample of defects was repeated, across some tens of amorphous oxides of In or Sn with various other cations. At the same structures, 34 r²SCAN levels differed in VASP by 0.03 eV, and 70 formation energies by 0.05 (root mean squares; 2 and 4% of the gap). From each method's conduction edge, 136 levels lay on average 0.53 eV higher in r²SCAN than in the RPA with G₀W₀'s edge, and 0.38 higher in HSE06 (20 and 14% of G₀W₀'s gap). DD-PBE0's and HISS's differed from the RPA's by 2 and 4% of it (root mean squares), though their gaps are 19 and 23% wider. None of those was a one-electron level, or that of a hydroxyl's own search. The following tests are of the same methods in amorphous In–Ga–Zn oxides, and not in this film. At 34 sites r²SCAN's search was repeated with twice the effort and another seed. Of their 60 forms, 49 kept their energy within 0.05 eV. Seven came out lower, by up to 0.4 eV (about 30% of r²SCAN's gap), and four higher, by up to 0.75. Forms in five compositions were relaxed again in cells eight times as large, in r²SCAN at the lower cutoff and with no new search. Some bare vacancies then gave their electrons to the band, and fell by 0.4 to 1.5 eV (30% of r²SCAN's gap or more), so the small cell can hold forms that a film wouldn't. They were all three neutral ones whose filled level lay within 0.3 eV of the conduction edge, three of 13 from there to 0.7, and seven of nine at +1 within 0.6, but none of 13 deeper forms. With electrons kept at the defect, 39 levels moved by 0.05 eV (root mean square; 4% of that gap), and 81 formation energies by 0.06, but 20 others, in which more than five atoms move over 0.5 Å, by 0.18 (15%). Where the ionised vacancy barely stays at its site, how far it settles depends on the search. ", "lab_check": "Nothing that this method gives for defects in this film has been checked against measurements. Against six measured amorphous oxides with Sn or Mg, HSE06's gaps were on average 31% too narrow, and HISS's and DD-PBE0's 12 and 15% off (root mean squares). What follows is of the same method in oxides of In, Ga and Zn alone. We found no measured thermodynamic level or formation energy of this defect in an amorphous film, so those and their trends with composition are unchecked. In crystalline ZnO, each method makes the vacancy deep, with no stable +1 charge, as is observed. Its filled level's depth there was 32% (1.0 eV) less than its absorption peak's energy in HSE06, which misses our bar of 0.8 eV, and 9 to 11% less in DD-PBE0 and HISS. With no bar set, 53 neutral vacancies' filled levels in amorphous InGaZnO₄ were compared with the mean optical depths of states in two sorts of transistor, which were put down to vacancies only by comparison with DFT. On average HSE06's were 17 and 31% too shallow, DD-PBE0's 36 and 13% too deep, and HISS's within 15%. HSE06's gap of amorphous InGaZnO₄ is 21% under measured ones, and DD-PBE0's and HISS's are 8 to 9% over.", "cell": {"atoms": "In30 Si10 Zn20 O85", "side_Å": 12.33, "film's_density_g/cm³": 5.81}, "site": "cell 2, site 100 (In3), an O that was chosen at random, apart from its cell's others", "that_O_in_the_perfect_film": {"its_metals_(and_how_many_O_each_has)": "In at 2.03 Å (5 O), In at 2.06 Å (5 O), In at 2.18 Å (6 O)", "Bader_charge_e": -1.26, "electron's_potential_energy_over_the_mean_at_O_eV": 0.19, "atoms_within_3.5_Å_xyz": "O 0.00 0.00 0.00; In -0.14 1.69 -1.12; In 2.02 -0.38 -0.01; In -1.73 -0.37 1.27; O -0.39 0.25 2.78; O -2.08 0.76 -1.82; O -2.37 1.71 1.22; O -2.71 -1.66 0.01; O 2.05 -1.31 -2.08; O 0.31 0.92 -3.05; O 2.60 0.85 1.72; O 2.22 -2.16 0.96; O 1.81 2.58 -0.87; O -0.57 -2.36 2.48"}, "cell's_gap_eV": {"r²SCAN": 1.46, "HSE06": 2.58, "DD-PBE0": 3.61, "HISS": 3.53, "HSE06, relaxed": 2.64}, "calculated_static_permittivity_in_the_correction": 13.3, "charges": [{"charge": "+2", "starting_structures": "28, of which 2 went to another place or bonding", "film's_change": {"furthest_move": "O by 1.29 Å", "move_over_0.5_Å": "8 O, 4 Zn, 3 In and 1 Si", "bonds_broken": "3 In–O and 5 Zn–O", "bonds_made": "6 In–O and 4 Zn–O"}, "atoms_within_3.5_Å_xyz": "O 1.23 1.58 -0.23; In -0.59 1.66 -1.00; In 2.24 -0.27 -0.05; O -0.52 -0.01 2.32; O -2.12 1.69 0.65; In -2.36 -0.40 1.47; O -2.03 0.61 -2.01; O -2.47 -1.67 -0.10; O 2.17 -2.11 0.88; O 1.98 -1.28 -2.09; O 2.58 0.75 1.79; Zn 1.44 2.37 1.66; O 0.35 1.04 -3.11", "formation_energy_eV": {"r²SCAN": 3.67, "HSE06": 3.86, "DD-PBE0": 4.77, "HISS": 4.9, "HSE06, relaxed": 3.93}, "of_which_the_images'_correction_in_r²SCAN_eV": 0.4, "a_lower_form_one_hop_away": {"hop": "the vacancy moves", "barrier_in_r²SCAN_eV": 0.33, "formation_energy_eV": {"r²SCAN": 3.28, "HSE06": 3.51, "DD-PBE0": 4.44, "HISS": 4.63, "HSE06, relaxed": 3.59}}}, {"charge": "+1", "starting_structures": "5, of which 1 gave electrons to the conduction band", "trapped_electrons": {"of_the_highest_filled_level": "In with 4 O has 21% (and gains 0.34 e), In with 5 O has 18% (and gains 0.29 e)", "closest_of_those_metals": "In–In at 3.13 Å, against 3.19 in the perfect film"}, "film's_change": {"furthest_move": "O by 1.05 Å", "move_over_0.5_Å": "6 O, 2 Zn and 2 In", "bonds_broken": "3 In–O and 1 Zn–O", "bonds_made": "3 In–O and 3 Zn–O"}, "trapped_electrons'_Kohn–Sham_level_eV": {"r²SCAN": -1.03, "HSE06": -1.66, "DD-PBE0": -2.59, "HISS": -2.28, "HSE06, relaxed": -1.66}, "formation_energy_eV": {"r²SCAN": 3.47, "HSE06": 3.55, "DD-PBE0": 4.06, "HISS": 4.41, "HSE06, relaxed": 3.59}, "of_which_the_images'_correction_in_r²SCAN_eV": 0.11}, {"charge": "0", "starting_structures": "27", "trapped_electrons": {"of_the_highest_filled_level": "In with 4 O has 18% (and gains 0.55 e), In with 4 O has 17% (and gains 0.56 e)", "closest_of_those_metals": "In–In at 2.74 Å, against 3.19 in the perfect film"}, "film's_change": {"furthest_move": "In by 0.58 Å", "move_over_0.5_Å": "1 In", "bonds_made": "1 In–O"}, "atoms_within_3.5_Å_xyz": "In 0.06 1.54 -1.02; In 1.86 -0.30 -0.06; O -0.53 0.07 2.45; In -2.29 -0.30 1.43; O -2.00 0.68 -1.73; O -2.58 -1.69 -0.01; O 2.14 -2.09 0.91; O 2.56 0.86 1.73; O 0.32 0.92 -3.06; O -2.46 1.83 1.33; O 2.16 -1.43 -2.19; O 1.95 2.68 -0.97", "trapped_electrons'_Kohn–Sham_level_eV": {"r²SCAN": -1.02, "HSE06": -1.7, "DD-PBE0": -2.62, "HISS": -2.28, "HSE06, relaxed": -1.78}, "formation_energy_eV": {"r²SCAN": 2.65, "HSE06": 2.3, "DD-PBE0": 2.33, "HISS": 2.52, "HSE06, relaxed": 2.31}}], "level_(+2/0)_from_the_conduction_edge_eV": {"r²SCAN": -0.51, "HSE06": -0.78, "DD-PBE0": -1.22, "HISS": -1.19, "HSE06, relaxed": -0.81}, "that_level_with_the_lower_forms_one_hop_away_eV": {"r²SCAN": -0.31, "HSE06": -0.6, "DD-PBE0": -1.05, "HISS": -1.05, "HSE06, relaxed": -0.64}, "stable_charge_at_the_conduction_edge,_before_any_hop": {"r²SCAN": "0", "HSE06": "0", "DD-PBE0": "0", "HISS": "0", "HSE06, relaxed": "0"}, "those_methods_agree_on_it": true, "levels_with_every_charge_at_the_chosen_site_eV": {"(+2/+1)": {"r²SCAN": -0.2, "HSE06": -0.31, "DD-PBE0": -0.71, "HISS": -0.49, "HSE06, relaxed": -0.34}, "(+1/0)": {"r²SCAN": -0.82, "HSE06": -1.24, "DD-PBE0": -1.73, "HISS": -1.89, "HSE06, relaxed": -1.27}}, "correlation_energy_U_there,_the_second_electron's_level_less_the_first's_eV": {"r²SCAN": -0.62, "HSE06": -0.93, "DD-PBE0": -1.03, "HISS": -1.41, "HSE06, relaxed": -0.93}, "note_on_the_runs": "A run of rough relaxations has up to four, with the time of all and the steps of the longest.", "run_times": ["rough r²SCAN relaxations of a search, in our DFT code, 35 runs (144 to 145 atoms): 64 to 2,744 s each on 4 vCPUs (AMD EPYC, Intel Xeon).", "relaxations with a learned potential, and not DFT, 2 runs (144 atoms): 6 s each on one shared H100.", "r²SCAN relaxation and single point, in our DFT code, 5 runs (144 to 145 atoms): 164 to 379 s each on 8 vCPUs (AMD EPYC, Intel Xeon).", "single points in HSE06, DD-PBE0, HISS, with the search for lower states, in our DFT code, 2 runs (144 atoms): 809 to 3,981 s each on 16 vCPUs (AMD EPYC, Intel Xeon).", "HSE06 relaxation and single point, in our DFT code, 2 runs (144 atoms): 386 to 1,472 s each on 16 vCPUs (AMD EPYC).", "single points in HSE06, DD-PBE0, HISS, with the search for lower states, in our DFT code, 2 runs (144 to 145 atoms): 37 to 58 s each on one H100.", "HSE06 relaxation and single point, in our DFT code, 2 runs (144 to 145 atoms): 20 to 21 s each on one H100.", "the molecule O₂ in each method, in our DFT code (2 atoms): 42 s on one H200.", "r²SCAN force constants by finite differences, in our DFT code (145 atoms): 217 s on 8 vCPUs (Intel Xeon).", "single points in r²SCAN, HSE06, DD-PBE0, HISS, with the search for lower states, in our DFT code (145 atoms): 122 s on one H100.", "single points in HSE06, with the search for lower states, in our DFT code (145 atoms): 33 s on one H100."]}